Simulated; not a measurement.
{"material": "amorphous Si₄₆N₃₃H₂₁ at 2.543 g/cm³", "nominal_atomic_percent": {"H": 21.0, "N": 33.0, "Si": 46.0}, "how_its_cells_were_made": "Learned potentials (NEPs) cooled 6 melts of about 117 atoms (starting temperature 3400 to 4000 K) at 7.5 to 31 K/ps, at the stated density. Of several coolings of each, the amorphous one of lowest energy was annealed by the learned potential PET-MAD. The amorphous ones were 5 from NEP89 and 1 from the NEP fitted to PBEsol. VASP, in r²SCAN+rVV10 without spin, then relaxed each glass's atoms at 0 K. Springs hindered gas molecules from forming while it was hot. The density is an input. So fast a quench leaves far more dangling bonds than a real film has, and the composition may really crystallise or unmix.", "cells": 6, "density": {"method": "It's an input.", "g_per_cm3": 2.54}, "pressure": {"method": "The static pressure at that density, in r²SCAN+rVV10 by our DFT code.", "known_error": "It was within 1.5 GPa of VASP's in 19 films. It depends on the quench, and isn't a prediction of a deposited film's stress.", "gpa": 2.1}, "thermal_conductivity": {"method": "Calculated by the harmonic theory of Allen and Feldman, in r²SCAN+rVV10 without spin, by our plane-wave PAW DFT code. That relaxed each cell's atoms again at its volume, to 0.003 eV/Å, and found its force constants by perturbation theory, at 500 eV and the k-point (¼, ¼, ¼). They were interpolated to 4×4×4 wavevectors, with the long-ranged forces of the Born charges. Those forces are left out in cell 4, where the filled and empty levels at that k-point, which may be a defect's, lie within 0.5 eV, and the levels there are smeared by 0.05 eV. A mode's diffusivity sums its couplings to the others by the heat flux, and we gave that sum's delta function a Gaussian's standard deviation of 1.5 to 1.6 meV, which is four spacings of the lower half of the modes. The modes have Bose–Einstein statistics, and the structure is frozen at every temperature. Anharmonicity, the long free paths of sound waves, any electrons' heat and a film's interfaces are left out.", "known_error": "It failed its check, and can read far too low. For 17 films of silicon nitride, silicon and carbon at room temperature, it gave a median 0.7 of the measured value, and 0.4 to 1.0 for eight in ten. It told them apart no better than one constant does. Hydrogenated silicon came out at a third of the measured value, and a bulk diamond-like carbon at under a tenth. Three carbon films read 0.8 to 1.5 at room temperature, and 0.4 to 0.9 at 100 K.", "numerical_tests": "In tests on ten networks' cells, more k-points moved the value at 300 K by 1% or less, and the Born charges' forces by up to 3%. Twice the atoms raised silicon's by 11%. VASP's force constants, with our own sum, agreed within about 1% in one cell.", "cautions": ["Some of these results are doubtful; see the notes after them."], "at_300_k_w_per_m_k": 0.912, "its_standard_error_over_the_cells": 0.02, "by_cell_at_300_k_w_per_m_k": {"1": 0.879, "2": 0.995, "3": 0.853, "4": 0.894, "5": 0.903, "6": 0.949}, "thermal_diffusivity_at_300_k_mm2_per_s": 0.465, "by_temperature_w_per_m_k": {"100 K": 0.405, "150 K": 0.601, "200 K": 0.74, "250 K": 0.839, "300 K": 0.912, "400 K": 1.01, "500 K": 1.06, "600 K": 1.1}, "notes_on_the_results": {"cautions": ["In every cell, halving or doubling the Gaussian changes the value at 100 K by 10 to 16%."]}}, "minimum_thermal_conductivity": {"method": "Cahill and Pohl's formula, for comparison, with the speeds of sound from Voigt's averages of VASP's r²SCAN+rVV10 elastic constants. For those a learned potential proposed how the ions follow a strain.", "known_error": "For 17 films, the value at 300 K was a median 0.75 of the measured one, and 0.55 to 1.5 for eight in ten. It told them apart no better than one constant does.", "longitudinal_and_transverse_speeds_km_per_s": [8.46, 4.86], "at_300_k_w_per_m_k": 1.4, "at_high_temperature_w_per_m_k": 2.0}, "thermodynamics": {"method": "Our harmonic sums over the same r²SCAN+rVV10 modes of our DFT code, at constant volume.", "known_error": "They weren't checked against measurements. They leave out anharmonicity, expansion, the glass transition and the configurational entropy.", "heat_capacity_j_per_g_k": {"100 K": 0.216, "150 K": 0.381, "200 K": 0.531, "250 K": 0.662, "300 K": 0.771, "400 K": 0.934, "500 K": 1.04, "600 K": 1.12}, "vibrational_entropy_at_300_k_j_per_k_and_mole_of_atoms": 11.0, "zero_point_energy_mev_per_atom": 125.0}, "vibrations": {"method": "Our sums over the same harmonic r²SCAN+rVV10 modes and Allen–Feldman diffusivities of our DFT code, with the cells pooled. A participation ratio is 1 where all atoms share a mode's energy equally.", "known_error": "They weren't checked against measurements. In four cells of various glasses, VASP's wavenumbers agreed within about 5 cm⁻¹ (root mean square). So small a cell describes the lowest band poorly, and overstates a localised mode's participation ratio.", "columns": ["per cent of the modes", "their mean diffusivity in mm²/s", "per cent of the conductivity at 300 K", "their mean participation ratio at Γ", "per cent of the infrared intensity at Γ, by the Born charges of cells 1, 2, 3, 5 and 6"], "by_wavenumber_per_cm": {"0 to 200": [11.2, 0.881, 37.4, 0.33, 0.6], "200 to 400": [23.5, 0.533, 41.5, 0.4, 3.6], "400 to 600": [19.3, 0.29, 14.3, 0.31, 9.4], "600 to 800": [14.4, 0.129, 3.2, 0.18, 24.6], "800 to 1000": [19.2, 0.161, 3.1, 0.19, 46.5], "1000 to 1200": [5.1, 0.111, 0.4, 0.1, 6.6], "1200 to 1400": [0.3, 0.026, 0.0, 0.01, 0.8], "1400 to 1600": [0.1, 0.006, 0.0, 0.01, 0.5], "1800 to 2000": [0.2, 0.007, 0.0, 0.01, 1.3], "2000 to 2200": [2.0, 0.001, 0.0, 0.01, 2.4], "2200 to 2400": [4.0, 0.003, 0.0, 0.01, 2.9], "2400 to 2600": [0.1, 0.0, 0.0, 0.01, 0.1], "3400 to 3600": [0.4, 0.0, 0.0, 0.01, 0.5]}}, "dielectric_response": {"method": "Perturbation theory in r²SCAN+rVV10 by our DFT code, on a shifted 2×2×2 mesh, with the ions' part from the harmonic modes at Γ. One soft mode can dominate that part in a cell, so these are medians over cells 1, 2, 3, 5 and 6.", "known_error": "These weren't checked against measurements, and defect levels in a quenched cell's gap can inflate them. In 16 cells the electronic constant was a median 7% above that of a method in VASP, and the static one 11%.", "electronic_dielectric_constant": 6.55, "static_dielectric_constant": 10.5, "mean_born_charges_e": {"H": -0.5, "N": -2.79, "Si": 2.23}}, "run_times": ["r²SCAN+rVV10 relaxation, perturbation theory with a field and Allen–Feldman sums in our DFT code, 5 runs (115 to 118 atoms): 713 to 855 s each on 16 vCPUs (AMD EPYC).", "r²SCAN+rVV10 relaxation, perturbation theory and Allen–Feldman sums in our DFT code (119 atoms): 631 s on 16 vCPUs (AMD EPYC)."]}